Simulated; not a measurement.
{"step": "CH3F* → CH3* + F*", "face": "Rh(211)", "about": "Part of a network of reactions for the thermal atomic layer deposition of Rh on itself. The slab was cut from the crystal at rev-vdW-DF2's lattice (a = 3.811 Å), and is 8.4 Å thick, with its lowest 50% of atoms held. It has (111) terraces three atoms wide, between (100) steps. In rev-vdW-DF2's tests of this slab with Cl, CO and an adatom, a finer k-mesh than the energies' moved an energy of adsorption by up to 0.02 eV (1.3%), a wider cell (where the site was the same) by 0.006 eV (0.4%), and more held layers by 0.03 eV (1.7%), where the percentages are of those energies' mean size. The clean slab has no moment in rev-vdW-DF2, but r²SCAN+rVV10 has a magnetic state that is 2 meV an atom lower, which isn't used.", "method": "Plane-wave PAW DFT in our DFT code. rev-vdW-DF2 made the structures and vibrations, from starts that learned potentials proposed, and r²SCAN+rVV10, optB88-vdW and RPBE are single points on those structures. optB88-vdW is close kin to rev-vdW-DF2, so their agreement shows little, and RPBE has no dispersion, so it binds large fragments too weakly. A star marks what is adsorbed. Each fragment is alone in its cell on a clean face, where a film that grows is crowded and rough. Energies are electronic, with no zero-point energy unless they say so. The slab is Rh72, with its lowest 36 atoms held, in a cell of 1.07 nm² by 25 Å, with a dipole correction. Its k-mesh is 2×2 shifted for structures and 3×3 for energies, which are extrapolated from a Gaussian smearing of 0.2 eV. Each energy had a search for lower electronic states. rev-vdW-DF2's also tested for a magnet, and the other methods have spin only where it found one. Wavenumbers are with the slab held still, so by the reduced mass the stretch of a bond to one of its atoms is too low, by up to about half where that atom is much the lighter. Reactants and products are each at their lowest found, and apart, from runs that aren't among those timed here. Free molecules and solids were relaxed in rev-vdW-DF2 too, in cells and meshes of their own, and each method has one cutoff for them and the slab. Atoms count as bonded within 1.22 times the sum of their covalent radii plus 0.1 Å, and hollows of different stacking aren't told apart.", "search": "The learned potential PET-MAD began 18 scans and 40 guesses with the bonds half made, and refined the lowest, which it also tried at 24 other places. Another learned potential climbed from 32 copies of the lowest tops. DFT tried 4 of the lowest paths, and a lower one may exist. Moves between sites and conformers are taken to be faster than the step. One calculator jumped between all these structures, which is the likely cause of any warning on its trajectory's energy.", "known_errors": ["Against 15 barriers of small molecules on Ru, Rh, Ir and NiAl, derived from measurements (three are those of functionals that match molecular beams, one of them RPBE), the mean absolute error was 0.41 eV (46% of the mean size) in rev-vdW-DF2, 0.50 (55%) in r²SCAN+rVV10, 0.35 (39%) in optB88-vdW and 0.16 (18%) in RPBE. On average rev-vdW-DF2 put the 7 from the gas 0.56 eV (77%) too low, the 5 splittings on the surface 0.29 eV (31%) too low and the 3 recombinations 0.28 eV (22%) too high. In rev-vdW-DF2, 29 differences between them of over 0.2 eV (0.87 on average) were 58% off, and 86% had the right sign. So rev-vdW-DF2 missed our pass mark (0.2 eV and 25%, with differences under 50% off and 85% right in sign). RPBE met it. Trends between faces are barely tested. No measured case had a halogen, a precursor or a large ligand, or was on Mo or a silicide.", "A random 162 steps were searched again on PET-MAD alone, about three times as hard and from another seed. In rev-vdW-DF2 its top was over 0.1 eV lower (about 14% of a typical barrier) in 24, and that much higher in 11. Only 10 of the lower ones were converged saddles that lead to the products, and those were at most 0.5 eV lower.", "As a test of the program alone, VASP made r²SCAN+rVV10 single points on the same structures for 1099 steps of smaller fragments without spin. Its barriers differed from our DFT code's by a mean 0.004 eV (0.6% of their mean size), and by at most 0.03."], "outcome": "The top is a saddle that was converged on DFT's forces, with a negative curvature along its mode. DFT relaxations from its two sides gave the structures before and after it. Those could stop at 0.05 eV/Å, so either may be a shelf and no true minimum.", "top_above_the_reactants_eV": {"rev-vdW-DF2": 0.96, "r²SCAN+rVV10": 0.97, "optB88-vdW": 1.02, "RPBE": 1.18, "range": "0.22 eV, 21% of their mean size (0.06 eV without RPBE)"}, "top_above_the_free_molecule_eV": {"rev-vdW-DF2": 0.61, "r²SCAN+rVV10": 0.48, "optB88-vdW": 0.62, "RPBE": 1.24, "range": "0.76 eV, 103% of their mean size (0.14 eV without RPBE)", "signs": "agree"}, "reaction_energy_eV": {"rev-vdW-DF2": -1.15, "r²SCAN+rVV10": -1.34, "optB88-vdW": -1.09, "RPBE": -0.95, "range": "0.39 eV, 34% of their mean size (0.25 eV without RPBE)", "signs": "agree"}, "rates": {"about": "By transition-state theory, at kT/h over the highest in free energy of the top and the two sides, with no tunnelling, diffusion or count of equivalent paths. Where two fragments meet, a constant is per site, and is to be multiplied by both coverages. The adsorbate's atoms vibrate harmonically on a rigid slab, with imaginary modes and those under 50 cm⁻¹ raised to that, which understates the entropy of what is loosely bound.", "°C": [200, 300, 400], "forward": {"rev-vdW-DF2_zero_point_change_to_the_top_eV": -0.14, "rev-vdW-DF2_prefactor_over_the_top_at_300_°C_per_s": "1.6e+11", "log10_rate_constant_per_s": {"rev-vdW-DF2": [2.4, 3.9, 5.1], "r²SCAN+rVV10": [2.3, 3.8, 5.0], "optB88-vdW": [1.8, 3.4, 4.6], "RPBE": [0.0, 2.0, 3.4], "range": [2.4, 1.9, 1.7], "range_without_RPBE": [0.6, 0.5, 0.5]}}, "backward": {"rev-vdW-DF2_zero_point_change_to_the_top_eV": -0.02, "rev-vdW-DF2_prefactor_over_the_top_at_300_°C_per_s": "5.2e+12", "log10_rate_constant_per_s": {"rev-vdW-DF2": [-9.6, -5.7, -2.9], "r²SCAN+rVV10": [-11.8, -7.5, -4.5], "optB88-vdW": [-9.6, -5.7, -2.9], "RPBE": [-9.8, -5.9, -3.1], "range": [2.2, 1.8, 1.6], "range_without_RPBE": [2.2, 1.8, 1.6]}}, "from_the_gas": {"about": "Of an ideal gas that is trapped at every collision, and then either leaves or takes this step, on 15 sites a nm².", "collisions_per_site_and_s_at_10_Pa": [14000.0, 13000.0, 12000.0], "log10_chance_per_collision": {"rev-vdW-DF2": [-8.8, -7.7, -6.9], "r²SCAN+rVV10": [-7.4, -6.5, -5.9], "optB88-vdW": [-8.8, -7.7, -6.9], "RPBE": [-15.5, -13.2, -11.6], "range": [8.1, 6.7, 5.7], "range_without_RPBE": [1.4, 1.2, 1.0]}}}, "in_rev-vdW-DF2": {"apart": {"CH3F*": "no bond to the slab", "CH3*": "C to 2 Rh; H to 1 Rh", "F*": "F to 2 Rh"}, "along_the_path": {"before": {"eV_against_the_top_on_the_structures_mesh": -0.96, "parting_C1–F5_Å": 1.43, "bonded": "no bond to the slab"}, "top": {"eV_against_the_top_on_the_structures_mesh": 0.0, "parting_C1–F5_Å": 1.91, "bonded": "C to 1 Rh; H to 1 Rh; F to 1 Rh"}, "after": {"eV_against_the_top_on_the_structures_mesh": -2.12, "parting_C1–F5_Å": 5.27, "bonded": "C to 2 Rh; H to 1 Rh; F to 2 Rh"}}, "at_the_top": {"bonds_to_the_slab_Å": {"C1–Rh(s)": [2.1], "H3–Rh(s)": [1.77], "F5–Rh(s)": [2.12]}, "own_bonds_Å": {"C1–H2": 1.09, "C1–H3": 1.17, "C1–H4": 1.09}, "bader_charge_e": -0.27, "bader_charges_e": {"C1": -0.04, "H2": 0.14, "H3": 0.1, "H4": 0.1, "F5": -0.57}, "work_function_eV": {"clean": 5.15, "with_it": 5.04}, "d_band_centre_of_the_bonded_atoms_when_clean_eV": -1.59, "largest_move_of_a_slab_atom_Å": 0.11, "wavenumbers_cm-1": "507i 69 133 157 249 298 430 661 795 922 1294 1520 2180 2996 3099", "structure_Å": "C1 0.00 0.00 1.97; H2 0.46 0.90 1.54; H3 -0.78 -0.80 1.64; H4 0.26 -0.21 3.01; F5 -1.61 1.00 2.10; Rh(s) 0.00 -0.86 0.05; Rh(s) -2.19 0.97 0.06"}}, "notes": ["No barrier was sought between the gas and its adsorbed state."], "run_times": ["a search for a fragment's poses with the learned potential PET-MAD (77 atoms): 131 s on 16 vCPUs (AMD EPYC).", "a search for a step's saddles with the learned potential PET-MAD (77 atoms): 1,520 s on 16 vCPUs (Intel Xeon).", "rev-vdW-DF2 search for a saddle and its ends in our DFT code, with the learned potential PET-MAD choosing the steps, 2 runs (77 atoms): 866 to 1,040 s each on 16 vCPUs (AMD EPYC).", "rev-vdW-DF2 relaxation of a slab in our DFT code (72 atoms): 34 s on 16 vCPUs (AMD EPYC).", "rev-vdW-DF2 single point on a slab in our DFT code, with a search for lower electronic states, 3 runs (72 to 77 atoms): 25 to 363 s each on 16 vCPUs (AMD EPYC).", "r²SCAN+rVV10 single point on a slab in our DFT code, with a search for lower electronic states, 2 runs (72 to 77 atoms): 122 to 242 s each on 16 vCPUs (AMD EPYC).", "optB88-vdW single point on a slab in our DFT code, with a search for lower electronic states, 2 runs (72 to 77 atoms): 38 to 57 s each on 16 vCPUs (AMD EPYC).", "RPBE single point on a slab in our DFT code, with a search for lower electronic states, 2 runs (72 to 77 atoms): 29 to 49 s each on 16 vCPUs (AMD EPYC).", "searches for saddles and their ends with a learned potential, and not DFT (77 atoms): 24 s on one shared H100.", "rev-vdW-DF2 force constants of an adsorbate by finite differences in our DFT code (77 atoms): 692 s on 16 vCPUs (AMD EPYC)."]}